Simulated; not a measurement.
{"material": "amorphous La₀.₈Al₀.₂O₁.₂₉N₀.₁₄ on 4H-SiC", "family": "amorphous insulators on GaN and silicon carbide", "design": {"channel": "4H-SiC", "host": "La", "guest": "Al", "share": 0.2, "nitrogen": 0.1}, "what": "one periodic stack of amorphous La₀.₈Al₀.₂O₁.₂₉N₀.₁₄ and 4H-SiC(0001), with two interfaces", "formula": "Al7La29C120H24N6O57Si120", "method": "Quenched from the melt with the learned potential PET-MAD, and partly relaxed in r²SCAN with the channel's inner planes held. The barriers use this stack's line-up, HSE06 edges for the channel, and dielectric-dependent PBE0 edges for the vibrating glass. The channel is two mirrored halves, whose backs are capped with hydrogen and face each other across a gap.", "check_against_measurements": {"summary": "Barriers for holes were compared with 18 photoemission values from three groups, mostly of simple oxides on GaN. A change of insulator within one group's values was 0.63 eV off, against 1.03 eV for predicting no change, but among the metal oxides alone it was hardly better than predicting no change. Barriers for electrons failed the same check (1.6 eV off, no better than no change), and oxynitrides, the interface's own dipole and the other properties are unchecked.", "properties": {"barrier for holes": {"bar": "missed, with an error in a change of 0.63 eV, where 0.5 was allowed and predicting no change gives 1.03", "least_change_taken_as_resolved": "0.65 eV"}}, "failed": {"barrier for electrons": "an error in a change of 1.63 eV, against a bar of 0.50 and 1.60 for predicting no change"}}, "known_limit": "Against 12 measured cases on GaN and SiC, ten of this method's conduction edges were within about 0.8 eV, as often high as low. MgO's was about 3 eV too low, and that of an oxide of Al and Ti 1.5 eV too high. So a change in the barrier for electrons between insulators was no better than predicting none.", "caveats": ["By our own rule, a cell is partly crystallised if its cations' strongest Bragg peak is over half a perfect crystal's. Glassy ones have 0.15 to 0.4 of it, and some lie between.", "The hybrid's gaps of these glasses can miss those of real films by about 2 eV either way. Silica's is 9.9 eV against a measured 8.9 (Afanas'ev and Stesmans, 2000), and MgO's barriers on GaN are 2.3 eV for holes and 0.1 for electrons, against a measured 1.2 and 2.8 (Supardan and colleagues, 2019)."], "quench_ps": 13.8, "partly_crystallised": false, "strongest_bragg_peak_of_the_cations": 0.419, "barriers_ev": {"electrons": -0.235, "holes": 1.277}, "r2scan_gap_at_one_k_point_ev": 2.323, "largest_force_left_ev_angstrom": 0.037, "structure_from_learned_potential": {"lattice_angstrom": [[9.228, 5.328, 0.0], [-9.228, 5.328, 0.0], [0.0, 0.0, 45.496]], "sites_fractional": [["Si", 0.9996, 0.4991, 0.6003], ["Si", 0.1651, 0.8361, 0.5995], ["Si", 0.0041, 0.008, 0.6059], ["Si", 0.1728, 0.3393, 0.6027], ["Si", 0.3367, 0.6688, 0.5985], ["Si", 0.3376, 0.1724, 0.6026], ["Si", 0.5028, 0.51, 0.6016], ["Si", 0.6651, 0.8361, 0.602], ["Si", 0.4976, 0.9988, 0.6044], ["Si", 0.6676, 0.3378, 0.605], ["Si", 0.8334, 0.6707, 0.6029], ["Si", 0.8346, 0.1687, 0.6043], ["C", 0.1663, 0.6677, 0.5871], ["C", 0.3348, 0.0032, 0.5889], ["C", 0.1696, 0.1705, 0.5894], ["C", 0.3351, 0.5025, 0.587], ["C", 0.5009, 0.8378, 0.5877], ["C", 0.5039, 0.3398, 0.5895], ["C", 0.6698, 0.6721, 0.588], ["C", 0.8353, 0.0034, 0.5899], ["C", 0.6659, 0.1688, 0.5909], ["C", 0.8331, 0.5019, 0.5893], ["C", 0.9991, 0.8384, 0.5891], ["C", 0.0012, 0.3333, 0.589], ["Si", 0.1663, 0.6666, 0.546], ["Si", 0.3341, 0.001, 0.5471], ["Si", 0.1667, 0.1669, 0.5476], ["Si", 0.3335, 0.4997, 0.5462], ["Si", 0.5007, 0.8349, 0.5466], ["Si", 0.5009, 0.3344, 0.5475], ["Si", 0.6674, 0.6677, 0.5468], ["Si", 0.8341, 0.0009, 0.5478], ["Si", 0.6664, 0.167, 0.5481], ["Si", 0.8325, 0.4999, 0.5472], ["Si", 0.9992, 0.8347, 0.5473], ["Si", 0.9999, 0.3325, 0.5472], ["C", 0.1667, 0.5, 0.5333], ["C", 0.3333, 0.8333, 0.5333], ["C", 0.1667, 1.0, 0.5333], ["C", 0.3333, 0.3333, 0.5333], ["C", 0.5, 0.6667, 0.5333], ["C", 0.5, 0.1667, 0.5333], ["C", 0.6667, 0.5, 0.5333], ["C", 0.8333, 0.8333, 0.5333], ["C", 0.6667, 1.0, 0.5333], ["C", 0.8333, 0.3333, 0.5333], ["C", 0.0, 0.6667, 0.5333], ["C", 0.0, 0.1667, 0.5333], ["Si", 0.1667, 0.5, 0.4917], ["Si", 0.3333, 0.8333, 0.4917], ["Si", 0.1667, 1.0, 0.4917], ["Si", 0.3333, 0.3333, 0.4917], ["Si", 0.5, 0.6667, 0.4917], ["Si", 0.5, 0.1667, 0.4917], ["Si", 0.6667, 0.5, 0.4917], ["Si", 0.8333, 0.8333, 0.4917], ["Si", 0.6667, 1.0, 0.4917], ["Si", 0.8333, 0.3333, 0.4917], ["Si", 0.0, 0.6667, 0.4917], ["Si", 0.0, 0.1667, 0.4917], ["C", 0.1667, 0.6667, 0.4778], ["C", 0.3333, 0.0, 0.4778], ["C", 0.1667, 0.1667, 0.4778], ["C", 0.3333, 0.5, 0.4778], ["C", 0.5, 0.8333, 0.4778], ["C", 0.5, 0.3333, 0.4778], ["C", 0.6667, 0.6667, 0.4778], ["C", 0.8333, 0.0, 0.4778], ["C", 0.6667, 0.1667, 0.4778], ["C", 0.8333, 0.5, 0.4778], ["C", 0.0, 0.8333, 0.4778], ["C", 0.0, 0.3333, 0.4778], ["Si", 0.1667, 0.6667, 0.4363], ["Si", 0.3333, 0.0, 0.4363], ["Si", 0.1667, 0.1667, 0.4363], ["Si", 0.3333, 0.5, 0.4363], ["Si", 0.5, 0.8333, 0.4363], ["Si", 0.5, 0.3333, 0.4363], ["Si", 0.6667, 0.6667, 0.4363], ["Si", 0.8333, 0.0, 0.4363], ["Si", 0.6667, 0.1667, 0.4363], ["Si", 0.8333, 0.5, 0.4363], ["Si", 0.0, 0.8333, 0.4363], ["Si", 0.0, 0.3333, 0.4363], ["C", 1.0, 0.5, 0.4226], ["C", 0.1667, 0.8333, 0.4226], ["C", 0.0, 0.0, 0.4226], ["C", 0.1667, 0.3333, 0.4226], ["C", 0.3333, 0.6667, 0.4226], ["C", 0.3333, 0.1667, 0.4226], ["C", 0.5, 0.5, 0.4226], ["C", 0.6667, 0.8333, 0.4226], ["C", 0.5, 1.0, 0.4226], ["C", 0.6667, 0.3333, 0.4226], ["C", 0.8333, 0.6667, 0.4226], ["C", 0.8333, 0.1667, 0.4226], ["Si", 1.0, 0.5, 0.381], ["Si", 0.1667, 0.8333, 0.381], ["Si", 0.0, 0.0, 0.381], ["Si", 0.1667, 0.3333, 0.381], ["Si", 0.3333, 0.6667, 0.381], ["Si", 0.3333, 0.1667, 0.381], ["Si", 0.5, 0.5, 0.381], ["Si", 0.6667, 0.8333, 0.381], ["Si", 0.5, 1.0, 0.381], ["Si", 0.6667, 0.3333, 0.381], ["Si", 0.8333, 0.6667, 0.381], ["Si", 0.8333, 0.1667, 0.381], ["C", 0.1667, 0.6667, 0.3671], ["C", 0.3333, 0.0, 0.3671], ["C", 0.1667, 0.1667, 0.3671], ["C", 0.3333, 0.5, 0.3671], ["C", 0.5, 0.8333, 0.3671], ["C", 0.5, 0.3333, 0.3671], ["C", 0.6667, 0.6667, 0.3671], ["C", 0.8333, 0.0, 0.3671], ["C", 0.6667, 0.1667, 0.3671], ["C", 0.8333, 0.5, 0.3671], ["C", 0.0, 0.8333, 0.3671], ["C", 0.0, 0.3333, 0.3671], ["H", 0.1667, 0.6667, 0.3436], ["H", 0.3333, 0.0, 0.3436], ["H", 0.1667, 0.1667, 0.3436], ["H", 0.3333, 0.5, 0.3436], ["H", 0.5, 0.8333, 0.3436], ["H", 0.5, 0.3333, 0.3436], ["H", 0.6667, 0.6667, 0.3436], ["H", 0.8333, 0.0, 0.3436], ["H", 0.6667, 0.1667, 0.3436], ["H", 0.8333, 0.5, 0.3436], ["H", 0.0, 0.8333, 0.3436], ["H", 0.0, 0.3333, 0.3436], ["Si", 0.0019, 0.514, 0.001], ["Si", 0.1674, 0.8377, 0.0003], ["Si", 0.9965, 0.9966, 0.9986], ["Si", 0.1655, 0.3379, 0.9983], ["Si", 0.3321, 0.6715, 0.9988], ["Si", 0.3322, 0.1687, 0.9976], ["Si", 0.4963, 0.5005, 0.0004], ["Si", 0.6652, 0.8353, 0.0015], ["Si", 0.5017, 0.0041, 0.9992], ["Si", 0.673, 0.3373, 0.9999], ["Si", 0.8291, 0.6665, 0.0034], ["Si", 0.8362, 0.1715, 0.9997], ["C", 0.1701, 0.6737, 0.0145], ["C", 0.3347, 0.0048, 0.013], ["C", 0.1644, 0.1679, 0.0119], ["C", 0.3316, 0.5026, 0.013], ["C", 0.4994, 0.8365, 0.0135], ["C", 0.5007, 0.3347, 0.0123], ["C", 0.6619, 0.6672, 0.015], ["C", 0.8336, 0.0024, 0.0134], ["C", 0.6684, 0.1689, 0.0136], ["C", 0.8325, 0.5027, 0.0155], ["C", 0.9988, 0.8339, 0.0142], ["C", 0.001, 0.3408, 0.0128], ["Si", 0.1676, 0.668, 0.0556], ["Si", 0.3337, 0.0011, 0.0549], ["Si", 0.1663, 0.1669, 0.0544], ["Si", 0.3327, 0.5003, 0.055], ["Si", 0.4995, 0.8339, 0.0552], ["Si", 0.4998, 0.3331, 0.0548], ["Si", 0.6652, 0.6665, 0.0561], ["Si", 0.8337, 0.0007, 0.0552], ["Si", 0.6669, 0.1668, 0.0552], ["Si", 0.8332, 0.5, 0.0562], ["Si", 0.0003, 0.8339, 0.0556], ["Si", 0.0004, 0.3347, 0.0549], ["C", 0.1667, 0.5, 0.0691], ["C", 0.3333, 0.8333, 0.0691], ["C", 0.1667, 1.0, 0.0691], ["C", 0.3333, 0.3333, 0.0691], ["C", 0.5, 0.6667, 0.0691], ["C", 0.5, 0.1667, 0.0691], ["C", 0.6667, 0.5, 0.0691], ["C", 0.8333, 0.8333, 0.0691], ["C", 0.6667, 1.0, 0.0691], ["C", 0.8333, 0.3333, 0.0691], ["C", 0.0, 0.6667, 0.0691], ["C", 0.0, 0.1667, 0.0691], ["Si", 0.1667, 0.5, 0.1107], ["Si", 0.3333, 0.8333, 0.1107], ["Si", 0.1667, 1.0, 0.1107], ["Si", 0.3333, 0.3333, 0.1107], ["Si", 0.5, 0.6667, 0.1107], ["Si", 0.5, 0.1667, 0.1107], ["Si", 0.6667, 0.5, 0.1107], ["Si", 0.8333, 0.8333, 0.1107], ["Si", 0.6667, 1.0, 0.1107], ["Si", 0.8333, 0.3333, 0.1107], ["Si", 0.0, 0.6667, 0.1107], ["Si", 0.0, 0.1667, 0.1107], ["C", 0.1667, 0.6667, 0.1245], ["C", 0.3333, 0.0, 0.1245], ["C", 0.1667, 0.1667, 0.1245], ["C", 0.3333, 0.5, 0.1245], ["C", 0.5, 0.8333, 0.1245], ["C", 0.5, 0.3333, 0.1245], ["C", 0.6667, 0.6667, 0.1245], ["C", 0.8333, 0.0, 0.1245], ["C", 0.6667, 0.1667, 0.1245], ["C", 0.8333, 0.5, 0.1245], ["C", 0.0, 0.8333, 0.1245], ["C", 0.0, 0.3333, 0.1245], ["Si", 0.1667, 0.6667, 0.166], ["Si", 0.3333, 0.0, 0.166], ["Si", 0.1667, 0.1667, 0.166], ["Si", 0.3333, 0.5, 0.166], ["Si", 0.5, 0.8333, 0.166], ["Si", 0.5, 0.3333, 0.166], ["Si", 0.6667, 0.6667, 0.166], ["Si", 0.8333, 0.0, 0.166], ["Si", 0.6667, 0.1667, 0.166], ["Si", 0.8333, 0.5, 0.166], ["Si", 0.0, 0.8333, 0.166], ["Si", 0.0, 0.3333, 0.166], ["C", 1.0, 0.5, 0.1797], ["C", 0.1667, 0.8333, 0.1797], ["C", 0.0, 0.0, 0.1797], ["C", 0.1667, 0.3333, 0.1797], ["C", 0.3333, 0.6667, 0.1797], ["C", 0.3333, 0.1667, 0.1797], ["C", 0.5, 0.5, 0.1797], ["C", 0.6667, 0.8333, 0.1797], ["C", 0.5, 1.0, 0.1797], ["C", 0.6667, 0.3333, 0.1797], ["C", 0.8333, 0.6667, 0.1797], ["C", 0.8333, 0.1667, 0.1797], ["Si", 1.0, 0.5, 0.2214], ["Si", 0.1667, 0.8333, 0.2214], ["Si", 0.0, 0.0, 0.2214], ["Si", 0.1667, 0.3333, 0.2214], ["Si", 0.3333, 0.6667, 0.2214], ["Si", 0.3333, 0.1667, 0.2214], ["Si", 0.5, 0.5, 0.2214], ["Si", 0.6667, 0.8333, 0.2214], ["Si", 0.5, 1.0, 0.2214], ["Si", 0.6667, 0.3333, 0.2214], ["Si", 0.8333, 0.6667, 0.2214], ["Si", 0.8333, 0.1667, 0.2214], ["C", 0.1667, 0.6667, 0.2352], ["C", 0.3333, 0.0, 0.2352], ["C", 0.1667, 0.1667, 0.2352], ["C", 0.3333, 0.5, 0.2352], ["C", 0.5, 0.8333, 0.2352], ["C", 0.5, 0.3333, 0.2352], ["C", 0.6667, 0.6667, 0.2352], ["C", 0.8333, 0.0, 0.2352], ["C", 0.6667, 0.1667, 0.2352], ["C", 0.8333, 0.5, 0.2352], ["C", 0.0, 0.8333, 0.2352], ["C", 0.0, 0.3333, 0.2352], ["H", 0.1667, 0.6667, 0.2587], ["H", 0.3333, 0.0, 0.2587], ["H", 0.1667, 0.1667, 0.2587], ["H", 0.3333, 0.5, 0.2587], ["H", 0.5, 0.8333, 0.2587], ["H", 0.5, 0.3333, 0.2587], ["H", 0.6667, 0.6667, 0.2587], ["H", 0.8333, 0.0, 0.2587], ["H", 0.6667, 0.1667, 0.2587], ["H", 0.8333, 0.5, 0.2587], ["H", 0.0, 0.8333, 0.2587], ["H", 0.0, 0.3333, 0.2587], ["O", 0.6805, 0.9511, 0.694], ["La", 0.0416, 0.2438, 0.6752], ["O", 0.7721, 0.7494, 0.7352], ["O", 0.1651, 0.844, 0.9643], ["O", 0.3806, 0.8068, 0.7318], ["O", 0.9859, 0.414, 0.8369], ["N", 0.3984, 0.0343, 0.7801], ["La", 0.1267, 0.9544, 0.8534], ["O", 0.6894, 0.6465, 0.9134], ["La", 0.4994, 0.9412, 0.8146], ["N", 0.2448, 0.9556, 0.7224], ["O", 0.8407, 0.1756, 0.6406], ["O", 0.3272, 0.6677, 0.6348], ["O", 0.8424, 0.1722, 0.9635], ["Al", 0.1966, 0.762, 0.7191], ["La", 0.4677, 0.7518, 0.6775], ["O", 0.1886, 0.3711, 0.7513], ["La", 0.0985, 0.335, 0.7987], ["N", 0.2635, 0.8491, 0.8367], ["O", 0.5015, 0.5322, 0.637], ["La", 0.3277, 0.8759, 0.926], ["O", 0.1665, 0.345, 0.9621], ["O", 0.695, 0.3441, 0.9643], ["Al", 0.419, 0.9976, 0.7415], ["La", 0.375, 0.3653, 0.853], ["O", 0.0118, 0.8947, 0.7681], ["La", 0.6874, 0.0003, 0.93], ["La", 0.1271, 0.1462, 0.9281], ["O", 0.9857, 0.978, 0.9628], ["O", 0.6263, 0.5706, 0.8394], ["O", 0.7712, 0.4624, 0.7912], ["Al", 0.6304, 0.5736, 0.7277], ["O", 0.5034, 0.512, 0.963], ["N", 0.6138, 0.8281, 0.7846], ["La", 0.8552, 0.3909, 0.747], ["O", 0.9785, 0.0232, 0.7175], ["O", 0.2409, 0.6017, 0.7996], ["La", 0.634, 0.7528, 0.8735], ["O", 0.3136, 0.3031, 0.8006], ["O", 0.016, 0.5113, 0.637], ["O", 0.5022, 0.5888, 0.7055], ["O", 0.0003, 0.5488, 0.9662], ["O", 0.1612, 0.817, 0.6358], ["La", 0.659, 0.1484, 0.6754], ["O", 0.3333, 0.1728, 0.9613], ["O", 0.8795, 0.2166, 0.7708], ["N", 0.7621, 0.3185, 0.8901], ["O", 0.1118, 0.1776, 0.8459], ["La", 0.2026, 0.1614, 0.7444], ["O", 0.4719, 0.0922, 0.9003], ["La", 0.3868, 0.6133, 0.7607], ["La", 0.3177, 0.5283, 0.9243], ["O", 0.6472, 0.8287, 0.6376], ["O", 0.3549, 0.3324, 0.9047], ["Al", 0.1752, 0.6686, 0.6469], ["La", 0.7518, 0.7101, 0.7927], ["La", 0.5158, 0.2933, 0.7902], ["Al", 0.6616, 0.6664, 0.9503], ["O", 0.8059, 0.6599, 0.9674], ["La", 0.1988, 0.9966, 0.6718], ["La", 0.7431, 0.9946, 0.7453], ["La", 0.8771, 0.5399, 0.6757], ["O", 0.8833, 0.3323, 0.6974], ["O", 0.5471, 0.2537, 0.8425], ["O", 0.6643, 0.821, 0.9647], ["O", 0.9773, 0.7745, 0.6965], ["O", 0.5533, 0.5136, 0.7625], ["O", 0.0621, 0.6346, 0.7431], ["La", 0.8007, 0.4823, 0.8439], ["O", 0.3286, 0.6769, 0.9631], ["O", 0.5075, 0.004, 0.9631], ["O", 0.6785, 0.4593, 0.7089], ["O", 0.2537, 0.2293, 0.6956], ["O", 0.4892, 0.987, 0.6407], ["O", 0.1931, 0.6829, 0.6846], ["La", 0.1447, 0.7885, 0.7885], ["O", 0.1231, 0.6412, 0.9063], ["O", 0.6717, 0.3465, 0.6419], ["O", 0.4942, 0.7916, 0.9092], ["Al", 0.599, 0.1709, 0.8716], ["O", 0.8293, 0.6687, 0.639], ["La", 0.9129, 0.1924, 0.8652], ["La", 0.9769, 0.7356, 0.9306], ["La", 0.1956, 0.6219, 0.8561], ["O", 0.9504, 0.7489, 0.8293], ["O", 0.6473, 0.0469, 0.8559], ["La", 0.5349, 0.3061, 0.9282], ["O", 0.8344, 0.9777, 0.8945], ["O", 0.1265, 0.9376, 0.9034], ["O", 0.0759, 0.3233, 0.9033], ["O", 0.3781, 0.5723, 0.8682], ["O", 0.1868, 0.3534, 0.6383], ["O", 0.6004, 0.1217, 0.7298], ["Al", 0.9639, 0.8543, 0.7302], ["La", 0.819, 0.8505, 0.6706], ["N", 0.0114, 0.0175, 0.6438], ["La", 0.4673, 0.3795, 0.6714], ["La", 0.9307, 0.383, 0.931], ["O", 0.3514, 0.1774, 0.6385]]}, "structure_after_r2scan": {"lattice_angstrom": [[9.228, 5.328, 0.0], [-9.228, 5.328, 0.0], [0.0, 0.0, 45.496]], "sites_fractional": [["Si", 0.9994, 0.4956, 0.5999], ["Si", 0.165, 0.8313, 0.5995], ["Si", 0.0028, 0.0027, 0.6057], ["Si", 0.1721, 0.3357, 0.6025], ["Si", 0.3369, 0.6661, 0.5981], ["Si", 0.3349, 0.1664, 0.6023], ["Si", 0.502, 0.5075, 0.6021], ["Si", 0.6657, 0.8331, 0.602], ["Si", 0.4972, 0.9956, 0.6044], ["Si", 0.6668, 0.3324, 0.6049], ["Si", 0.8331, 0.6649, 0.6028], ["Si", 0.8341, 0.165, 0.6042], ["C", 0.1664, 0.6645, 0.5868], ["C", 0.3339, 0.999, 0.5887], ["C", 0.1682, 0.1668, 0.5893], ["C", 0.3348, 0.4995, 0.587], ["C", 0.5015, 0.8351, 0.5877], ["C", 0.5024, 0.3363, 0.59], ["C", 0.6696, 0.6686, 0.5882], ["C", 0.835, 0.0003, 0.5898], ["C", 0.6656, 0.1652, 0.5907], ["C", 0.8324, 0.4975, 0.5891], ["C", 0.999, 0.8339, 0.5892], ["C", 0.0008, 0.3301, 0.5888], ["Si", 0.1663, 0.6661, 0.5459], ["Si", 0.3339, 0.0001, 0.5471], ["Si", 0.1663, 0.1662, 0.5476], ["Si", 0.3336, 0.4992, 0.5463], ["Si", 0.5009, 0.8346, 0.5466], ["Si", 0.5007, 0.3341, 0.5477], ["Si", 0.6674, 0.6671, 0.547], ["Si", 0.8341, 0.0002, 0.5479], ["Si", 0.6663, 0.1662, 0.5481], ["Si", 0.8323, 0.499, 0.5472], ["Si", 0.9992, 0.834, 0.5474], ["Si", 0.9998, 0.3319, 0.5471], ["C", 0.1667, 0.5, 0.5333], ["C", 0.3333, 0.8333, 0.5333], ["C", 0.1667, 1.0, 0.5333], ["C", 0.3333, 0.3333, 0.5333], ["C", 0.5, 0.6667, 0.5333], ["C", 0.5, 0.1667, 0.5333], ["C", 0.6667, 0.5, 0.5333], ["C", 0.8333, 0.8333, 0.5333], ["C", 0.6667, 1.0, 0.5333], ["C", 0.8333, 0.3333, 0.5333], ["C", 0.0, 0.6667, 0.5333], ["C", 0.0, 0.1667, 0.5333], ["Si", 0.1667, 0.5, 0.4917], ["Si", 0.3333, 0.8333, 0.4917], ["Si", 0.1667, 1.0, 0.4917], ["Si", 0.3333, 0.3333, 0.4917], ["Si", 0.5, 0.6667, 0.4917], ["Si", 0.5, 0.1667, 0.4917], ["Si", 0.6667, 0.5, 0.4917], ["Si", 0.8333, 0.8333, 0.4917], ["Si", 0.6667, 1.0, 0.4917], ["Si", 0.8333, 0.3333, 0.4917], ["Si", 0.0, 0.6667, 0.4917], ["Si", 0.0, 0.1667, 0.4917], ["C", 0.1667, 0.6667, 0.4778], ["C", 0.3333, 0.0, 0.4778], ["C", 0.1667, 0.1667, 0.4778], ["C", 0.3333, 0.5, 0.4778], ["C", 0.5, 0.8333, 0.4778], ["C", 0.5, 0.3333, 0.4778], ["C", 0.6667, 0.6667, 0.4778], ["C", 0.8333, 0.0, 0.4778], ["C", 0.6667, 0.1667, 0.4778], ["C", 0.8333, 0.5, 0.4778], ["C", 0.0, 0.8333, 0.4778], ["C", 0.0, 0.3333, 0.4778], ["Si", 0.1667, 0.6667, 0.4363], ["Si", 0.3333, 0.0, 0.4363], ["Si", 0.1667, 0.1667, 0.4363], ["Si", 0.3333, 0.5, 0.4363], ["Si", 0.5, 0.8333, 0.4363], ["Si", 0.5, 0.3333, 0.4363], ["Si", 0.6667, 0.6667, 0.4363], ["Si", 0.8333, 0.0, 0.4363], ["Si", 0.6667, 0.1667, 0.4363], ["Si", 0.8333, 0.5, 0.4363], ["Si", 0.0, 0.8333, 0.4363], ["Si", 0.0, 0.3333, 0.4363], ["C", 1.0, 0.5, 0.4226], ["C", 0.1667, 0.8333, 0.4226], ["C", 0.0, 0.0, 0.4226], ["C", 0.1667, 0.3333, 0.4226], ["C", 0.3333, 0.6667, 0.4226], ["C", 0.3333, 0.1667, 0.4226], ["C", 0.5, 0.5, 0.4226], ["C", 0.6667, 0.8333, 0.4226], ["C", 0.5, 1.0, 0.4226], ["C", 0.6667, 0.3333, 0.4226], ["C", 0.8333, 0.6667, 0.4226], ["C", 0.8333, 0.1667, 0.4226], ["Si", 1.0, 0.5, 0.381], ["Si", 0.1667, 0.8333, 0.381], ["Si", 0.0, 0.0, 0.381], ["Si", 0.1667, 0.3333, 0.381], ["Si", 0.3333, 0.6667, 0.381], ["Si", 0.3333, 0.1667, 0.381], ["Si", 0.5, 0.5, 0.381], ["Si", 0.6667, 0.8333, 0.381], ["Si", 0.5, 1.0, 0.381], ["Si", 0.6667, 0.3333, 0.381], ["Si", 0.8333, 0.6667, 0.381], ["Si", 0.8333, 0.1667, 0.381], ["C", 0.1667, 0.6667, 0.3671], ["C", 0.3333, 0.0, 0.3671], ["C", 0.1667, 0.1667, 0.3671], ["C", 0.3333, 0.5, 0.3671], ["C", 0.5, 0.8333, 0.3671], ["C", 0.5, 0.3333, 0.3671], ["C", 0.6667, 0.6667, 0.3671], ["C", 0.8333, 0.0, 0.3671], ["C", 0.6667, 0.1667, 0.3671], ["C", 0.8333, 0.5, 0.3671], ["C", 0.0, 0.8333, 0.3671], ["C", 0.0, 0.3333, 0.3671], ["H", 0.1667, 0.6667, 0.3436], ["H", 0.3333, 0.0, 0.3436], ["H", 0.1667, 0.1667, 0.3436], ["H", 0.3333, 0.5, 0.3436], ["H", 0.5, 0.8333, 0.3436], ["H", 0.5, 0.3333, 0.3436], ["H", 0.6667, 0.6667, 0.3436], ["H", 0.8333, 0.0, 0.3436], ["H", 0.6667, 0.1667, 0.3436], ["H", 0.8333, 0.5, 0.3436], ["H", 0.0, 0.8333, 0.3436], ["H", 0.0, 0.3333, 0.3436], ["Si", 0.0, 0.5086, 0.0005], ["Si", 0.1654, 0.8332, 0.9998], ["Si", 0.9958, 0.9948, 0.9995], ["Si", 0.1639, 0.3323, 0.9982], ["Si", 0.3307, 0.6657, 0.9986], ["Si", 0.33, 0.1644, 0.9987], ["Si", 0.4969, 0.4972, 0.0006], ["Si", 0.6649, 0.8313, 0.0014], ["Si", 0.4998, 0.0011, 0.9989], ["Si", 0.6727, 0.3359, 0.0002], ["Si", 0.8309, 0.6653, 0.0038], ["Si", 0.8326, 0.1658, 0.9998], ["C", 0.1687, 0.6692, 0.0141], ["C", 0.3328, 0.0003, 0.013], ["C", 0.1638, 0.1654, 0.0126], ["C", 0.3309, 0.4985, 0.0128], ["C", 0.4983, 0.8331, 0.0129], ["C", 0.4997, 0.3316, 0.0126], ["C", 0.6623, 0.6644, 0.0151], ["C", 0.8318, 0.9989, 0.0137], ["C", 0.6664, 0.166, 0.0135], ["C", 0.8329, 0.5007, 0.0156], ["C", 0.9995, 0.8324, 0.0145], ["C", 0.9991, 0.3361, 0.0124], ["Si", 0.1674, 0.6673, 0.0553], ["Si", 0.3333, 0.0, 0.0548], ["Si", 0.1661, 0.1664, 0.0546], ["Si", 0.3325, 0.4996, 0.0548], ["Si", 0.4993, 0.8334, 0.0549], ["Si", 0.4997, 0.3327, 0.0549], ["Si", 0.6653, 0.666, 0.0561], ["Si", 0.8331, 1.0, 0.0553], ["Si", 0.6664, 0.1662, 0.0551], ["Si", 0.8333, 0.4997, 0.0561], ["Si", 0.0006, 0.8336, 0.0556], ["Si", 0.0, 0.334, 0.0547], ["C", 0.1667, 0.5, 0.0691], ["C", 0.3333, 0.8333, 0.0691], ["C", 0.1667, 1.0, 0.0691], ["C", 0.3333, 0.3333, 0.0691], ["C", 0.5, 0.6667, 0.0691], ["C", 0.5, 0.1667, 0.0691], ["C", 0.6667, 0.5, 0.0691], ["C", 0.8333, 0.8333, 0.0691], ["C", 0.6667, 1.0, 0.0691], ["C", 0.8333, 0.3333, 0.0691], ["C", 0.0, 0.6667, 0.0691], ["C", 0.0, 0.1667, 0.0691], ["Si", 0.1667, 0.5, 0.1107], ["Si", 0.3333, 0.8333, 0.1107], ["Si", 0.1667, 1.0, 0.1107], ["Si", 0.3333, 0.3333, 0.1107], ["Si", 0.5, 0.6667, 0.1107], ["Si", 0.5, 0.1667, 0.1107], ["Si", 0.6667, 0.5, 0.1107], ["Si", 0.8333, 0.8333, 0.1107], ["Si", 0.6667, 1.0, 0.1107], ["Si", 0.8333, 0.3333, 0.1107], ["Si", 0.0, 0.6667, 0.1107], ["Si", 0.0, 0.1667, 0.1107], ["C", 0.1667, 0.6667, 0.1245], ["C", 0.3333, 0.0, 0.1245], ["C", 0.1667, 0.1667, 0.1245], ["C", 0.3333, 0.5, 0.1245], ["C", 0.5, 0.8333, 0.1245], ["C", 0.5, 0.3333, 0.1245], ["C", 0.6667, 0.6667, 0.1245], ["C", 0.8333, 0.0, 0.1245], ["C", 0.6667, 0.1667, 0.1245], ["C", 0.8333, 0.5, 0.1245], ["C", 0.0, 0.8333, 0.1245], ["C", 0.0, 0.3333, 0.1245], ["Si", 0.1667, 0.6667, 0.166], ["Si", 0.3333, 0.0, 0.166], ["Si", 0.1667, 0.1667, 0.166], ["Si", 0.3333, 0.5, 0.166], ["Si", 0.5, 0.8333, 0.166], ["Si", 0.5, 0.3333, 0.166], ["Si", 0.6667, 0.6667, 0.166], ["Si", 0.8333, 0.0, 0.166], ["Si", 0.6667, 0.1667, 0.166], ["Si", 0.8333, 0.5, 0.166], ["Si", 0.0, 0.8333, 0.166], ["Si", 0.0, 0.3333, 0.166], ["C", 1.0, 0.5, 0.1797], ["C", 0.1667, 0.8333, 0.1797], ["C", 0.0, 0.0, 0.1797], ["C", 0.1667, 0.3333, 0.1797], ["C", 0.3333, 0.6667, 0.1797], ["C", 0.3333, 0.1667, 0.1797], ["C", 0.5, 0.5, 0.1797], ["C", 0.6667, 0.8333, 0.1797], ["C", 0.5, 1.0, 0.1797], ["C", 0.6667, 0.3333, 0.1797], ["C", 0.8333, 0.6667, 0.1797], ["C", 0.8333, 0.1667, 0.1797], ["Si", 1.0, 0.5, 0.2214], ["Si", 0.1667, 0.8333, 0.2214], ["Si", 0.0, 0.0, 0.2214], ["Si", 0.1667, 0.3333, 0.2214], ["Si", 0.3333, 0.6667, 0.2214], ["Si", 0.3333, 0.1667, 0.2214], ["Si", 0.5, 0.5, 0.2214], ["Si", 0.6667, 0.8333, 0.2214], ["Si", 0.5, 1.0, 0.2214], ["Si", 0.6667, 0.3333, 0.2214], ["Si", 0.8333, 0.6667, 0.2214], ["Si", 0.8333, 0.1667, 0.2214], ["C", 0.1667, 0.6667, 0.2352], ["C", 0.3333, 0.0, 0.2352], ["C", 0.1667, 0.1667, 0.2352], ["C", 0.3333, 0.5, 0.2352], ["C", 0.5, 0.8333, 0.2352], ["C", 0.5, 0.3333, 0.2352], ["C", 0.6667, 0.6667, 0.2352], ["C", 0.8333, 0.0, 0.2352], ["C", 0.6667, 0.1667, 0.2352], ["C", 0.8333, 0.5, 0.2352], ["C", 0.0, 0.8333, 0.2352], ["C", 0.0, 0.3333, 0.2352], ["H", 0.1667, 0.6667, 0.2587], ["H", 0.3333, 0.0, 0.2587], ["H", 0.1667, 0.1667, 0.2587], ["H", 0.3333, 0.5, 0.2587], ["H", 0.5, 0.8333, 0.2587], ["H", 0.5, 0.3333, 0.2587], ["H", 0.6667, 0.6667, 0.2587], ["H", 0.8333, 0.0, 0.2587], ["H", 0.6667, 0.1667, 0.2587], ["H", 0.8333, 0.5, 0.2587], ["H", 0.0, 0.8333, 0.2587], ["H", 0.0, 0.3333, 0.2587], ["O", 0.6791, 0.929, 0.6943], ["La", 0.0421, 0.2254, 0.6744], ["O", 0.767, 0.7133, 0.7357], ["O", 0.1607, 0.8331, 0.9638], ["O", 0.3863, 0.7803, 0.7317], ["O", 0.987, 0.3789, 0.8361], ["N", 0.393, 0.9889, 0.7807], ["La", 0.1344, 0.9224, 0.853], ["O", 0.7021, 0.6373, 0.9141], ["La", 0.4982, 0.9005, 0.8154], ["N", 0.2624, 0.9387, 0.7207], ["O", 0.8402, 0.1702, 0.6405], ["O", 0.3281, 0.6644, 0.6342], ["O", 0.8328, 0.1599, 0.9635], ["Al", 0.2021, 0.7402, 0.7187], ["La", 0.468, 0.7249, 0.6763], ["O", 0.1856, 0.3416, 0.7515], ["La", 0.1035, 0.2986, 0.7996], ["N", 0.2677, 0.8127, 0.8381], ["O", 0.501, 0.5301, 0.6378], ["La", 0.3196, 0.8359, 0.927], ["O", 0.1626, 0.3325, 0.9618], ["O", 0.6949, 0.3453, 0.9646], ["Al", 0.4258, 0.9688, 0.7417], ["La", 0.385, 0.3377, 0.8533], ["O", 0.0137, 0.8615, 0.7676], ["La", 0.6839, 0.9871, 0.9292], ["La", 0.1255, 0.1181, 0.9276], ["O", 0.9859, 0.9791, 0.9638], ["O", 0.6305, 0.5363, 0.8398], ["O", 0.7714, 0.4262, 0.7908], ["Al", 0.6254, 0.539, 0.7271], ["O", 0.5072, 0.5075, 0.9633], ["N", 0.6124, 0.788, 0.7857], ["La", 0.8683, 0.3577, 0.748], ["O", 0.9755, 0.991, 0.7177], ["O", 0.2419, 0.5614, 0.8001], ["La", 0.6391, 0.7312, 0.8742], ["O", 0.3157, 0.2611, 0.7996], ["O", 0.0164, 0.5059, 0.6365], ["O", 0.5017, 0.5639, 0.7052], ["O", 0.9976, 0.536, 0.9653], ["O", 0.1618, 0.8088, 0.6358], ["La", 0.6582, 0.1267, 0.6761], ["O", 0.3277, 0.1644, 0.9624], ["O", 0.8836, 0.1763, 0.7714], ["N", 0.7689, 0.279, 0.8901], ["O", 0.1207, 0.149, 0.8466], ["La", 0.2028, 0.133, 0.7441], ["O", 0.4827, 0.0474, 0.9007], ["La", 0.3845, 0.5792, 0.76], ["La", 0.3305, 0.5, 0.9252], ["O", 0.6525, 0.8271, 0.6378], ["O", 0.3677, 0.3046, 0.9046], ["Al", 0.1757, 0.6605, 0.6468], ["La", 0.747, 0.6666, 0.7929], ["La", 0.5164, 0.2495, 0.7895], ["Al", 0.6666, 0.6601, 0.9506], ["O", 0.8132, 0.6616, 0.9679], ["La", 0.1987, 0.9811, 0.6722], ["La", 0.7383, 0.9582, 0.7462], ["La", 0.8742, 0.5171, 0.6754], ["O", 0.8854, 0.3115, 0.6978], ["O", 0.5505, 0.2133, 0.8424], ["O", 0.6648, 0.8136, 0.9647], ["O", 0.9803, 0.75, 0.6972], ["O", 0.5467, 0.4715, 0.7614], ["O", 0.0715, 0.611, 0.7433], ["La", 0.8038, 0.4462, 0.8438], ["O", 0.3265, 0.663, 0.9626], ["O", 0.5029, 0.0033, 0.9625], ["O", 0.6703, 0.4275, 0.7066], ["O", 0.2539, 0.2096, 0.6958], ["O", 0.489, 0.9847, 0.6407], ["O", 0.1958, 0.6623, 0.6843], ["La", 0.1468, 0.7571, 0.7887], ["O", 0.1123, 0.6119, 0.9052], ["O", 0.6695, 0.3353, 0.6419], ["O", 0.4978, 0.76, 0.9102], ["Al", 0.6048, 0.1329, 0.8715], ["O", 0.8297, 0.6572, 0.639], ["La", 0.9203, 0.1632, 0.8657], ["La", 0.9686, 0.7085, 0.9296], ["La", 0.1953, 0.584, 0.8565], ["O", 0.9521, 0.7128, 0.8299], ["O", 0.6535, 0.0081, 0.8559], ["La", 0.5259, 0.2522, 0.9304], ["O", 0.8434, 0.961, 0.8972], ["O", 0.1315, 0.913, 0.9031], ["O", 0.0887, 0.3052, 0.9024], ["O", 0.3851, 0.5443, 0.8685], ["O", 0.1862, 0.3471, 0.6384], ["O", 0.6095, 0.1014, 0.7332], ["Al", 0.9561, 0.8213, 0.7306], ["La", 0.8212, 0.8329, 0.6702], ["N", 0.008, 0.0067, 0.6439], ["La", 0.4669, 0.3623, 0.6694], ["La", 0.9451, 0.3664, 0.9312], ["O", 0.3432, 0.1629, 0.6382]]}, "definitions": "The barrier for holes is the channel's valence edge less the insulator's, and that for electrons is the insulator's conduction edge less the channel's. By our own rule, the glass's valence edge passes over one filled level for every 20 anions, which in oxides usually puts it 0.2 to 0.7 eV under the highest, and with nitrogen can put it further. Its conduction edge passes over up to as many empty levels that are spread over fewer than ten atoms.", "run_times": ["r²SCAN and HSE06 on the channel's crystal (8 atoms): 8 s on 16 vCPUs (Intel Xeon).", "melt, quench and vibrations of the glass with PET-MAD, 6 runs (97 atoms): 1,445 to 1,793 s each on 4 vCPUs (AMD EPYC).", "r²SCAN relaxation of the glass in the DFT code, 6 runs (97 atoms): 278 to 640 s each on 16 vCPUs (AMD EPYC, Intel Xeon).", "levels of the glass in the DFT code, once with HSE06 and twice with dielectric-dependent PBE0, 6 runs (97 atoms): 256 to 972 s each on 16 vCPUs (AMD EPYC, Intel Xeon).", "melt and quench of the insulator on the channel with PET-MAD, 10 runs (267 atoms): 594 to 1,360 s each on 16 vCPUs (AMD EPYC, Intel Xeon).", "r²SCAN relaxation of the stack in the DFT code, 10 runs (363 atoms): 257 to 464 s each on 16 vCPUs (AMD EPYC, Intel Xeon)."]}